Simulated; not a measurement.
{"formula": "Cd5SeS4", "space_group": "R3m", "property": "surface energy and band edges", "of": {"face": "(0 1 -1 2)", "terminations": ["Cd, with S at 0.35 Å, Cd at 0.72 Å, S at 1.08 Å, Cd at 1.45 Å, S at 1.80 Å, Cd at 2.17 Å and S at 2.52 Å beneath it as cut", "Se, with Cd at 0.37 Å beneath it as cut"]}, "method": {"name": "r²SCAN+rVV10 on a slab", "program": "dft"}, "notes": ["The cut breaks 7.0 Cd–S (2.54 Å) and 1.4 Cd–Se (2.61 Å) bonds per nm², for the two new faces together.", "The slab's two sides differ, so its energy and stress are their means, and any pair of numbers is in the order of the terminations.", "The slab is bare and stoichiometric. A learned potential (PET-OMat) chose its cut.", "The remaining notes are on the crystal's structure and ground state.", "The gap in r²SCAN+rVV10 is typically 20 to 30% too narrow, by our tests."], "caution": "Some of these results are doubtful; see the notes after them.", "structure": {"cell": {"a": 4.171, "c": 51.13}, "sites": [["Cd", "3a", 0, 0, 0], ["Cd", "3a", 0, 0, 0.1965], ["Cd", "3a", 0, 0, 0.3987], ["Cd", "3a", 0, 0, 0.5955], ["Cd", "3a", 0, 0, 0.7976], ["Se", "3a", 0, 0, 0.6471], ["S", "3a", 0, 0, 0.0494], ["S", "3a", 0, 0, 0.2461], ["S", "3a", 0, 0, 0.4483], ["S", "3a", 0, 0, 0.8472]], "relaxed_in": "r²SCAN+rVV10", "starting_structure": "a calculated one from the Alexandria database", "slab": {"atoms": 50, "thickness_A": 17.9, "surface_cell": {"a": 4.17, "b": 17.21, "gamma": 90.0}}}, "values": {"mean_surface_energy_J_per_m2": null, "ionisation_energy_eV": null, "electron_affinity_eV": null}, "ground_state": {"method": "r²SCAN+rVV10", "program": "dft", "energy_above_hull_meV_per_atom": 7, "magnetic_order": "none"}, "notes_on_the_results": {"notes": ["As cut, the slab seems to have an electric field inside, from a polar cut or from charge that passes between its sides, and it wasn't relaxed. Another termination of this face needn't have one. Such a field tilts a slab's levels, and makes its energy depend on its thickness. So its figures are unreliable, and none is given as a value."], "on_the_method": {"known_error": "None applies, since it gives no value."}}, "run_times": {"this_property": ["The learned potential PET-OMat, first guess at the structure, which DFT may not use (10 atoms): 8 s on 4 vCPUs (AMD EPYC).", "The learned potential PET-OMat, screening and relaxations of candidate slabs, 4 runs (at most 128 atoms): from 33 s (1 face) to 3.3 min (14 faces) on 16 vCPUs (Intel Xeon), summing to 6.3 min.", "r²SCAN+rVV10 relaxation in a fixed cell, 4 runs (cell with vacuum): from 32 s (50 atoms, 3 k-points, 4 steps) to 81 s (80 atoms, 4 k-points, 4 steps) on 16 vCPUs (AMD EPYC), summing to 4.2 min.", "r²SCAN+rVV10 single point, 17 runs: from 20 s (50 atoms, 2 k-points, cell with vacuum) to 6.5 min (80 atoms, 32 k-points, cell with vacuum) on 16 vCPUs (AMD EPYC), summing to 36 min.", "r²SCAN+rVV10 single point, 4 runs (10 atoms): from 17 s (60 k-points) to 31 s (72 k-points) on 4 vCPUs, summing to 93 s.", "r²SCAN+rVV10 single point with band energies, 2 runs (80 atoms, cell with vacuum): 3.4 min (5 k-points, bands at 15 k-points) and 7.6 min (6 k-points, bands at 17 k-points) on 16 vCPUs (AMD EPYC).", "r²SCAN+rVV10 single point with band energies, 2 runs (10 atoms, bands at 1 k-point): 11 s (25 k-points) and 21 s (100 k-points) on 4 vCPUs.", "HSE06 single point (10 atoms, 100 k-points): 48 s on 16 vCPUs (AMD EPYC).", "HSE06 single point, 2 runs (50 atoms, cell with vacuum): 15 min (2 k-points) and 31 min (3 k-points) on 16 vCPUs (AMD EPYC).", "Together these used 28 vCPU-hours.", "These runs were for 6 cuts of its faces together."]}}